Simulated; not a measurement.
{"formula": "BeS", "space_group": "P6_3mc", "property": "second-order optical susceptibility", "method": {"name": "r²SCAN perturbation theory to third order, for the electrons at low frequency with the ions held", "program": "The DFT code, with our own scripts for the figures over directions", "known_error": "In our tests on 17 crystals with gaps over 1.5 eV in r²SCAN, a main entry was typically 15% from the one measured with infrared light and at worst 3 times it, in NaNO₂, and small entries were far rougher."}, "notes": ["The response has local fields but no excitons, and keeps r²SCAN's own gap, which is about 3.9 eV on its k-mesh, though a mesh can miss the band edges.", "d is half of χ⁽²⁾, in Voigt's notation with x along a and z along c. Symmetry, and Kleinman's at low frequency, gives the entries that aren't listed, and all change sign in the inverted crystal.", "A powder's d is Kurtz and Perry's root mean square over orientations, which ignores phase matching. The largest d is a size, without its sign.", "Miller's ratio is the powder's d over the cube of the mean linear susceptibility.", "The remaining notes are on the crystal's structure and ground state.", "The gap in r²SCAN is typically 20 to 30% too narrow, by our tests."], "structure": {"cell": {"a": 3.442, "c": 39.393}, "sites": [["Be", "2a", 0, 0, 0], ["Be", "2a", 0, 0, 0.2141], ["Be", "2b", "1/3", "2/3", 0.0714], ["Be", "2b", "1/3", "2/3", 0.2855], ["Be", "2b", "1/3", "2/3", 0.4286], ["Be", "2b", "1/3", "2/3", 0.6428], ["Be", "2b", "1/3", "2/3", 0.857], ["S", "2a", 0, 0, 0.0535], ["S", "2a", 0, 0, 0.2677], ["S", "2b", "1/3", "2/3", 0.1249], ["S", "2b", "1/3", "2/3", 0.339], ["S", "2b", "1/3", "2/3", 0.4821], ["S", "2b", "1/3", "2/3", 0.6963], ["S", "2b", "1/3", "2/3", 0.9107]], "relaxed_in": "r²SCAN", "starting_structure": "a guess, made by putting other elements into another crystal's structure, and relaxing or resizing it with learned potentials"}, "values": {"powder_d_pm_per_V": 1.69, "largest_d_with_pump_and_harmonic_polarised_alike_pm_per_V": 3.3, "light_polarised_for_that_d": "along c", "d_pm_per_V": {"d33": 3.3, "d31": -1.47}, "refractive_indices_for_light_polarised": {"across c": 2.223, "along c": 2.227}, "miller_ratio_pm_per_V": 0.027}, "ground_state": {"method": "r²SCAN", "program": "dft", "energy_above_hull_meV_per_atom": 0, "magnetic_order": "none"}, "run_times": {"this_property": ["r²SCAN DFPT Raman tensors and χ⁽²⁾ with their ground state (28 atoms, 25 k-points, 100-point k-mesh for the density and further k-points of its own for the field's response): 2.4 min on 16 vCPUs (AMD EPYC)."]}}